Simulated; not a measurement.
{"film": "amorphous In–Ga–Zn oxide (In:Ga:Zn = 3:1:2)", "defect": "one added H", "method": "Plane-wave PAW DFT in VASP 6.6.1, with the potentials In_d, Ga_d_GW, Zn, O and H, at 450 eV, in a periodic amorphous cell of about 72 metal atoms, made self-consistent at the one k-point (¼, ¼, ¼). Each run begins with a rough one in PBEsol, which in a charged cell gives a BRMIX warning, as it starts from neutral atoms. Every run is a single point at a structure that r²SCAN relaxed in our DFT code, in a cell that a learned potential had quenched. A defect's structure is a minimum from a search about one site. It needn't be the lowest there, nor its charge the stable one. The cell has one defect for about 100 O, and a uniform background cancels any charge. Its O are matched to the perfect film's by the least movement, which also names any vacant site, and a distance from the defect is from the nearest of that site and its H. r²SCAN and LAK are meta-GGAs, and HSE06 is a screened hybrid. A quadrupole coupling, as NMR sees it, is C_Q = eQV_zz/h, where V_zz is the largest principal value in size of the electric field gradient at the nucleus, with the atoms at rest and no spin. η is that tensor's asymmetry, from 0 to 1, and near 1 the sign of C_Q means little. Q is 2.85783 for ²H, −25.58 for ¹⁷O, 772 for ¹¹⁵In, 107 for ⁷¹Ga and 122 for ⁶⁷Zn, in mb (Pyykkö, Mol. Phys. 116, 1328, 2018), the last good to 8%. The cores are frozen, so their polarisation is left out. The atoms described are any H, any hydroxyl's O, the nearest metal to any H on metal and, where electrons are trapped, the nearby metal or pair of metals whose spheres gain most s electrons in r²SCAN. Beside an H, those must also match the metals that hold the electrons in our DFT code. If that leaves no O or no metal, the most changed one is added, which is that within 4 Å whose 1s level the defect moves most, up or down. In, Ga and Zn count as bonded to O within 2.65, 2.35 and 2.5 Å, and to H within 2.45, 2.2 and 2.25, and H to O within 1.3.", "film's_making": "The film is modelled by 7 cubic, periodic and stoichiometric cells of 168 atoms, with no surface and no hydrogen of their own. A learned potential cooled each from a melt, at 10 K/ps from 1,900 to 700 K, at no pressure. 1 more of this film's cells was dropped for beginning to crystallise. r²SCAN relaxed the cells to zero pressure, though a cube keeps a shear stress of about 1 GPa, and aged them: it put a vacancy (neutral, and +2) or a proton at each O, or a hydride beside each metal atom, relaxed, undid that and relaxed again, and kept any form that was over 0.04 eV lower with no O–O or metal–metal bond. A wider search can still find lower ones. A sputtered or ALD film isn't made so, and its structure may differ.", "known_errors": "Against PySCF's r²SCAN with all electrons in 11 small molecules, the gradients at In, Ga and Zn were on average 10 to 12% too small with the usual potentials, and 2 to 4% with semicore ones, which free the next s and p shells. With either they were about 4% too small at O, and 3% too large at H. In four cells of amorphous InGaZnO₄, semicore potentials raised In's by 10%, Ga's by 9% and Zn's by 4%. No value here is corrected for that. In five defects' cells with the usual potentials, a cutoff of 600 eV or four k-points moved an element's in r²SCAN by under 1% on average. No larger cell was tried, and no second code has repeated a film.", "lab_check": "Against seven measured couplings of Zn, Ga and O in crystalline oxides and hydroxides, r²SCAN's median miss was 20%, which misses our bar of 15%, LAK's 20% and HSE06's 18%. r²SCAN's were 20 to 26% too small at three Ga, 43% at the one Zn, and up to 17% too large at three O. With semicore potentials, which we tried afterwards, its median miss was 18%. We found none at In or H, or in a film.", "series": "Quadrupole couplings: added H atoms in amorphous In–Ga–Zn oxide (In:Ga:Zn = 3:1:2)", "cell": {"name": "cell 2, site 140", "atoms_with_no_defect": "In36 Ga12 Zn24 O96", "side_Å": 12.87, "film's_density_g/cm³": 6.19}, "charge": "−1", "hydrogen_is": "H on metal", "atoms_within_4_Å_of_the_defect_or_described_below,_by_their_numbers_in_this_cell,_xyz_in_Å": "H 168: 0.00 0.00 0.00; Zn 64: -1.20 1.30 -0.10; In 35: 0.27 -1.77 -0.55; O 121: 0.54 -0.74 2.22; Zn 48: -1.43 -0.70 1.97; O 149: -2.59 0.08 0.60; In 1: 2.39 0.17 1.19; O 87: 0.32 -0.93 -2.49; O 140: -1.36 1.21 -2.08; O 154: 2.50 0.88 -0.84; O 138: 2.31 -1.79 0.34; O 126: -0.43 2.78 0.90; O 106: -1.73 -2.22 -1.24; Ga 36: 0.38 0.72 -3.22; In 0: -2.12 -0.66 -2.65; O 153: 0.16 -3.40 0.90; Ga 38: 1.43 -2.57 2.00; O 97: 2.57 2.25 1.60; O 78: 0.74 2.49 -2.89; O 135: -2.25 0.81 3.13; In 10: 0.84 2.97 2.51", "about_this_form": ["This form came from a search for H on metal, which usually isn't the lowest at this charge: in r²SCAN a hydroxyl beside a metal–metal bond is often lower.", "The film doesn't go back once this defect is undone, so its changes include a lasting rearrangement."], "nuclei": [{"nucleus": "²H of atom 168", "is": "an H on metal", "neighbours_(and_how_many_O_each_metal_has)": "Zn at 1.77 Å (4 O), In at 1.88 Å (5 O); nearest O at 2.40 and 2.66 Å", "C_Q_MHz": {"r²SCAN": 0.057, "LAK": 0.059, "HSE06": 0.06}, "η": {"r²SCAN": 0.27, "LAK": 0.27, "HSE06": 0.26}}, {"nucleus": "¹⁷O of atom 153", "is": "the most changed O within 4 Å", "neighbours_(and_how_many_O_each_metal_has)": "Ga at 1.88 Å (5 O), In at 2.15 Å (6 O), In at 2.18 Å (5 O)", "from_the_defect_Å": 3.52, "in_the_perfect_film": "Ga at 1.84 Å (4 O), In at 2.15 Å (6 O), In at 2.21 Å (6 O)", "moved_from_there_Å": 0.17, "in_the_perfect_film_in_r²SCAN": {"C_Q_MHz": -3.6, "η": 0.91}, "C_Q_MHz": {"r²SCAN": 4.4, "LAK": 4.17, "HSE06": 4.55}, "η": {"r²SCAN": 0.77, "LAK": 0.77, "HSE06": 0.78}}, {"nucleus": "⁶⁷Zn of atom 64", "is": "the nearest metal to an H on metal", "neighbours": "O at 1.95, 1.98, 1.99 and 2.48 Å; H at 1.77 Å; nearest metal Zn at 2.89 Å", "from_the_defect_Å": 1.77, "in_the_perfect_film": "O at 1.93, 1.99, 2.00 and 2.12 Å; nearest metal Zn at 2.78 Å", "moved_from_there_Å": 0.12, "in_the_perfect_film_in_r²SCAN": {"C_Q_MHz": 19.6, "η": 0.93}, "C_Q_MHz": {"r²SCAN": 17.2, "LAK": 17.1, "HSE06": 17.4}, "η": {"r²SCAN": 0.75, "LAK": 0.77, "HSE06": 0.78}}], "other_atoms_within_4_Å": {"columns": "the atom (and its neighbours), its distance from the defect in Å, C_Q in MHz in the perfect film in r²SCAN, the same here in r²SCAN, LAK and HSE06, and η here in r²SCAN", "rows": ["In 35 (5 O and 1 H, was 6 O) 1.88 122 152 151 161 0.70", "O 121 (InGa2Zn, was In2Zn2) 2.40 -1.69 -1.64 -1.59 -1.69 0.97", "Zn 48 (4 O) 2.53 -21.9 21.3 21.8 21.8 0.64", "O 149 (GaZn3) 2.66 -2.15 -2.37 -2.25 -2.44 0.57", "In 1 (6 O) 2.67 205 300 299 315 0.27", "O 87 (In2GaZn) 2.68 -2.98 -2.81 -2.66 -2.96 0.77", "O 140 (InGa2Zn) 2.76 3.21 3.21 3.04 3.33 0.73", "O 154 (In2Zn) 2.78 4.00 4.31 3.97 4.53 0.33", "O 138 (In2Ga2) 2.94 -2.60 -2.27 -2.22 -2.32 0.64", "O 126 (In2Zn) 2.95 5.15 5.63 5.21 5.89 0.24", "O 106 (In4) 3.08 3.19 2.62 2.40 2.78 0.94", "Ga 36 (5 O) 3.32 -24.3 -25.7 -26.0 -26.6 0.38", "In 0 (6 O) 3.46 -182 -187 -186 -198 0.94", "Ga 38 (5 O, was 4 O) 3.56 28.4 15.1 15.1 15.4 0.56", "O 97 (In3Zn) 3.77 2.44 2.46 2.35 2.53 0.24", "O 78 (In2Ga) 3.89 -4.63 -4.78 -4.56 -4.92 0.64", "O 135 (InGaZn2) 3.94 -2.10 -1.98 1.89 -2.12 0.96", "In 10 (5 O) 3.98 212 180 179 190 0.82"]}, "run_times": ["r²SCAN ground state, with core levels and field gradients, in VASP, 2 runs (168 to 169 atoms): 549 s each on 16 vCPUs (AMD EPYC).", "LAK ground state, with core levels and field gradients, in VASP (169 atoms): 527 s on 16 vCPUs (AMD EPYC).", "HSE06 ground state, with core levels and field gradients, in VASP (169 atoms): 3,338 s on 16 vCPUs (AMD EPYC)."]}